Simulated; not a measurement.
{"formula": "Ni2ZnAl", "space_group": "P4/mmm", "property": "plasma frequency and Fermi velocity", "method": {"name": "r²SCAN", "program": "The DFT code and BoltzTraP2 26.3.1", "known_error": "In our tests on 28 metals, its plasma frequencies missed the measured ones by 13% in the median and were mostly too high, most of all in the magnets Fe and FeSn, at 1.7 and 2.6 times the measured."}, "notes": ["BoltzTraP2 interpolated the bands from 2465 irreducible k-points. The sums over the Fermi surface are at 300 K, without spin–orbit coupling. The plasma frequency is Drude's, unscreened. All electrons are taken to have one mean free path λ, which isn't calculated. Correlations that make electrons heavier are left out."], "structure": {"cell": {"a": 2.853, "c": 5.723}, "sites": [["Ni", "2g", 0, 0, 0.2553], ["Zn", "1c", 0.5, 0.5, 0], ["Al", "1d", 0.5, 0.5, 0.5]], "relaxed_in": "r²SCAN", "starting_structure": "a calculated one from the Alexandria database"}, "values": {"plasma_frequency_eV": 6.27, "rms_fermi_velocity_1e5_m_per_s": 5.99, "resistivity_times_mean_free_path_1e-16_ohm_m2": 7.68, "lowest_plasma_frequency_eV": 6.26, "highest_plasma_frequency_eV": 6.28, "resistivity_times_mean_free_path_along_best_axis_1e-16_ohm_m2": 7.63, "resistivity_times_mean_free_path_along_worst_axis_1e-16_ohm_m2": 7.79}, "ground_state": {"method": "r²SCAN", "program": "dft", "energy_above_hull_meV_per_atom": 0, "magnetic_order": "none"}, "notes_on_the_results": {"notes": ["The plasma frequency is 6.26 eV in the ab plane and 6.28 along c, with a root mean square of 6.27. On their own k-mesh, these sums have 0.49 states per eV and atom at the Fermi level.", "The resistivity times λ is 7.63 × 10⁻¹⁶ Ω m² in the ab plane and 7.79 along c, with a harmonic mean of 7.68."]}, "run_times": {"this_property": ["r²SCAN single point with band energies, 6 runs (4 atoms, 968 k-points): from 9 s to 17 s (both of those: bands at 320 k-points) on 4 vCPUs (AMD EPYC), summing to 80 s.", "r²SCAN single point with band energies (4 atoms, 968 k-points, bands at 2,465 k-points): 9 s on 16 vCPUs (AMD EPYC).", "BoltzTraP2, band interpolation and Boltzmann transport, 4 runs (4 atoms, 4 bands): from 10 s (160 irreducible k-points) to 48 s (2,465 irreducible k-points) on 4 vCPUs (Intel Xeon), summing to 84 s.", "Together these used 13 vCPU-minutes."]}}